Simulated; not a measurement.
{"formula": "RbAgOsBr6", "space_group": "C2", "property": "relaxed structure and formation energy", "method": {"name": "r²SCAN+rVV10", "program": "dft"}, "notes": ["A learned potential took the relaxation's first steps, and DFT finished it. No distortion of lower symmetry was looked for, except any that an order of spins or orbitals brings, so the crystal may be unstable against one.", "The values with spin–orbit coupling rest on a further run, with no atom moved and the spins started along c. All the others leave it out.", "The hull is built from a list of measured and predicted phases of these elements, in the same method. Most of those were relaxed by a learned potential and then loosely by DFT, which in a few left the potential's cell as it was.", "In our tests the cohesive energies of 22 transition metals missed by 0.4 eV per atom on average, and a compound carries its elements' errors in proportion.", "A label such as Rb1 counts that element's sites, in the structure's order.", "The formation energy is relative to bcc Rb, fcc Ag, hcp Os and solid Br₂.", "Our list of phases has no other structure of this formula, so none was compared.", "Its gap is called direct or indirect in the zone of the magnetic cell, which is twice as large as the crystal's primitive cell and folds its bands.", "Without a U, the gap in r²SCAN+rVV10 of a compound with moments on an open d shell can be several times too narrow.", "The magnetic orders were compared without spin–orbit coupling, which is strong on Os, and can change which is lowest.", "r²SCAN+rVV10 can choose the wrong magnetic order, or give one to a crystal that really has none."], "caution": "Some of these results are doubtful; see the notes after them.", "structure": {"cell": {"a": 7.311, "b": 11.602, "c": 14.241, "beta": 92.24}, "sites": [["Rb", "2a", 0, 0, 0], ["Rb", "2b", 0, 0, 0.5], ["Ag", "4c", 0.0001, 0.6945, 0.2494], ["Os", "4c", 0.0002, 0.3363, 0.7484], ["Br", "4c", 0.144, 0.492, 0.3477], ["Br", "4c", 0.1493, 0.4909, 0.8444], ["Br", "4c", 0.1676, 0.19, 0.846], ["Br", "4c", 0.1711, 0.1916, 0.3488], ["Br", "4c", 0.2432, 0.8254, 0.3627], ["Br", "4c", 0.2433, 0.8288, 0.8597]], "relaxed_in": "r²SCAN+rVV10", "before_relaxation": {"source": "a calculated one from the Alexandria database", "space_group": "P312", "cell": {"a": 7.153, "c": 7.427}, "sites": [["Rb", "1a", 0, 0, 0], ["Ag", "1d", "1/3", "2/3", 0.5], ["Os", "1f", "2/3", "1/3", 0.5], ["Br", "6l", 0.3879, 0.0394, 0.6939]]}}, "values": {"formation_energy_eV_per_atom": -0.617, "energy_above_hull_meV_per_atom": 84, "cohesive_energy_eV_per_atom": 3.0, "band_gap_eV": 0.38, "gap_is_direct": true, "least_direct_gap_eV": 0.38, "density_g_per_cm3": 4.75, "volume_Å3_per_atom": 33.53, "magnetic_order": "antiferromagnetic", "kind_of_order_is_decided_in_this_method": true, "net_moment_μB_per_formula_unit": 0.0, "formation_energy_with_spin_orbit_eV_per_atom": -0.623, "band_gap_with_spin_orbit_eV": 0.33, "dimensions_of_bonding": 3, "is_polar": true, "nearest_neighbours_Å": {"Os–Br": 2.48, "Ag–Br": 2.79, "Rb–Br": 3.32}, "neighbours": {"Rb1 and Rb2": "6 Br at 3.32 to 3.37 Å [RbBr₆ octahedron, angles 78 to 108°]", "Ag": "6 Br at 2.79 to 2.91 Å [AgBr₆ octahedron, angles 72 to 113°]", "Os": "6 Br at 2.48 to 2.51 Å [OsBr₆ octahedron, angles 87 to 94°]", "Br1, Br2, Br3, Br4, Br5 and Br6": "1 Os at 2.48 to 2.51 Å, 1 Ag at 2.79 to 2.91 Å (Os–Br–Ag 98 to 101°) and 1 Rb at 3.32 to 3.37 Å"}, "lowest_mixture_of_other_formulas": [{"formula": "Rb2OsBr6", "space_group": "Fm-3m", "share_of_atoms": 0.5, "formation_energy_eV_per_atom": -1.087, "structure_is_by_analogy": true}, {"formula": "OsBr4", "space_group": "Cmmm", "share_of_atoms": 0.278, "formation_energy_eV_per_atom": -0.218, "structure_is_by_analogy": true}, {"formula": "AgBr", "space_group": "Fm-3m", "share_of_atoms": 0.222, "formation_energy_eV_per_atom": -0.436, "structure_is_from": "the Materials Project"}], "energy_above_that_mixture_meV_per_atom": 84}, "notes_on_the_results": {"notes": ["The crystal's relaxation began in space group P312 with 9 atoms in the primitive cell, and didn't keep that symmetry.", "Through its 6 Br, Ag shares edges with 3 Os. Through its 6 Br, Os shares edges with 3 Ag. That count leaves out Rb.", "Against the structure on which the magnetic orders were first compared, the lowest one's relaxation strains the crystal by up to 4.8% and shifts atoms by up to 0.27 Å.", "Spin–orbit coupling changes the gap by at most a third, and on average narrows the direct gaps by under a third of the least one, so the bands are taken not to be inverted by it. Its band edges weren't searched for again with spin–orbit coupling, so its gap with that may be too wide."], "on_the_method": {"known_error": "On compounds with a large volume per atom in our tests, it missed measured formation enthalpies by 0.06 eV per atom and volumes by 1.7% on average. Its competing phases and elements may have used any of our builds. Put on one zero, their energies agreed within 0.13 meV per atom in nine of ten, but about one magnetic run in fifty ended in another state."}}, "run_times": {"relaxation_and_ground_state": ["The learned potential PET-MAD, first guess at the structure, which DFT may not use (9 atoms): 9 s on 4 vCPUs (AMD EPYC).", "r²SCAN+rVV10 single point, 4 runs (9 atoms): from 4 s (4×4×4 k-mesh, light settings) to 18 s (150 k-points, spin-polarised) on 4 vCPUs (AMD EPYC), summing to 46 s.", "r²SCAN+rVV10 single point, 9 runs (spin-polarised): from 17 s (9 atoms, 192 k-points) to 1.9 min (36 atoms, 48 k-points) on 16 vCPUs, summing to 6.8 min.", "r²SCAN+rVV10 relaxation, 4 runs (spin-polarised): from 52 s (9 atoms, 150 k-points, 6 steps) to 5.3 min (36 atoms, 48 k-points, 4 steps) on 16 vCPUs (Intel Xeon), summing to 10 min.", "r²SCAN+rVV10 single point with band energies, 3 runs (36 atoms, spin-polarised): from 62 s (12 k-points, bands at 12 k-points) to 6.1 min (48 k-points, bands at 61 k-points) on 16 vCPUs (Intel Xeon), summing to 10 min.", "r²SCAN+rVV10+SOC single point with band energies (36 atoms, 12 k-points, bands at 12 k-points): 3.7 min on 16 vCPUs (Intel Xeon).", "Together these used 8.2 vCPU-hours."]}}